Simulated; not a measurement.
{"material": "amorphous SiO₂/largely crystalline HfO₂ with an oxide layer of 50% Rb and 50% Ta", "family": "dipole layers between amorphous silica and largely crystalline hafnia", "design": {"dopant": "Rb", "codopant": "Ta", "share": 50}, "added_cations_1e14_per_cm2": {"Rb": 3.63, "Ta": 3.63}, "method": "Learned potentials made this structure. NEP89 quenched the two films, and PET-MAD relaxed them, and then, with every mass set to 25 u, melted the middle of the stack at 5000 K, held it at 3200 K for 4.5 ps, cooled it to 1400 K in 9 ps and then to 100 K, and relaxed it. r²SCAN at 500 eV (PAW, Γ point, dipole correction) then relaxed it for up to 12 steps, towards 0.12 eV/Å. Atoms tagged 0 stayed where the potentials put them, and those tagged 2 moved as one body. The undoped stacks' and crystalline oxides' values were calculated beforehand in the DFT code, with the same PAW files. A threshold shift is the vacuum step of a blank, which is the same stack with a layer of HfO₂, less this stack's.", "check_against_measurements": "This method missed its check: for six elements, differences between mean shifts were 0.32 V off, where 0.25 was allowed and predicting no change gives 0.44. That supports a large change's direction, and not its size. The other quantities are unchecked. No measured shift was compared for Rb.", "limits": "There is no silicon channel, gate metal or fixed charge, and the layer was put at the interface by hand. The potentials have no explicit long-range electrostatics. PET-MAD's energies favour large dipoles more than r²SCAN's do, so it probably exaggerates differences between layers. The slab's free faces can set its gap. The melt's height is fixed by an assumed volume for each oxide, which the added thickness mostly repeats.", "note": "This is one small glass. Its step scatters from glass to glass by 0.6 to 1.2 V, depending on the layer, so only the mean of many is a prediction. A state's shares are as the DFT code divides it among the atoms, and another division would give other shares.", "zero_of_the_shifts": "The blank only adds HfO₂ to HfO₂, which should shift nothing, yet its vacuum step lies 0.26 ± 0.05 V from that of the stack with no layer, for an unknown cause. So the zero of these shifts is unsure by about that much, and those from the blank were mostly more negative than the measured ones.", "threshold_shift_of_all_cells_V": {"mean": -1.18, "standard_error": 0.084, "cells": 128, "mean_from_the_stack_with_no_layer": -0.916}, "r2SCAN": {"vacuum_step_hafnia_less_silica_eV": 0.656, "slab_gap_eV": 3.337, "highest_filled_state_shares": {"Si": 0.0, "O": 0.95, "Hf": 0.05, "Ta": 0.0, "Rb": 0.0}, "lowest_empty_state_shares": {"Si": 0.03, "O": 0.35, "Hf": 0.04, "Ta": 0.57, "Rb": 0.01}, "threshold_shift_V": -2.739, "largest_force_left_eV_per_angstrom": 0.37, "dopants": {"Rb": {"effective_coordination_number": 6.67, "oxygen_bond_angstrom": 2.944, "share_of_its_oxygens_on_Si": 0.68, "share_of_its_oxygens_on_Hf": 0.5}, "Ta": {"effective_coordination_number": 4.87, "oxygen_bond_angstrom": 1.922, "share_of_its_oxygens_on_Si": 0.2, "share_of_its_oxygens_on_Hf": 0.75}}, "Si_O_Si_bridges": 42, "oxygens_on_one_Si": 12, "O_O_bonds": 0}, "structure_from_the_learned_potentials": {"cell_angstrom": [10.5, 10.5, 30.0], "elements": "Si Si Si O O Si O Si O O O O O Si O Si O Si O O O Si O O Si O O O O O Si Si Si O Si Si O Si O O O O Si O Si O O O O O Si Si O O O Si Si O O O Si O O Si O O O O O O O O Hf O O O Hf O O O O O O O O O O O Hf Hf O O O O Hf O Hf Hf Hf Hf Hf O O O O Hf O Hf O Hf Hf O O O O Hf O O Hf O Hf Hf Hf O O Hf Hf O Hf Hf O O O O Hf O O O O O O O O O O O O O Ta Ta O O O O Ta O Rb O Rb O Ta O Rb Rb", "tags": "10000010011110101010001000001111110011000001101000111111111011110110100012221221221222211111122111212121121212221121112221122111221221211122122111111111111111111111", "positions_angstrom": [[3.458, 8.165, 14.457], [4.351, 6.326, 9.036], [2.448, 8.462, 8.187], [2.838, 4.144, 6.347], [7.627, 9.33, 5.489], [5.653, 1.527, 7.937], [5.092, 0.878, 9.295], [7.677, 0.293, 6.184], [6.146, 0.677, 6.617], [7.85, 4.456, 14.576], [1.853, 3.42, 16.442], [3.971, 6.316, 10.612], [4.818, 9.231, 10.677], [7.079, 5.138, 6.29], [8.899, 1.589, 10.094], [1.261, 4.443, 6.597], [2.226, 3.338, 10.294], [0.442, 7.311, 6.538], [7.568, 8.527, 11.297], [1.574, 8.473, 6.804], [0.241, 3.421, 5.796], [9.214, 2.897, 6.112], [10.27, 5.138, 13.981], [8.537, 1.519, 5.453], [8.112, 7.9, 6.12], [5.745, 7.101, 8.878], [7.882, 7.853, 7.74], [10.353, 6.924, 7.989], [10.155, 3.898, 10.296], [8.881, 3.363, 12.342], [0.396, 7.184, 9.56], [9.715, 2.602, 11.124], [8.439, 7.153, 11.307], [9.899, 7.631, 10.77], [7.291, 6.694, 8.73], [4.309, 4.074, 7.026], [2.297, 4.826, 14.227], [8.278, 6.04, 18.564], [3.362, 9.729, 8.535], [4.557, 2.524, 7.338], [8.149, 4.062, 5.728], [8.451, 0.153, 7.602], [8.473, 1.536, 8.47], [7.908, 6.223, 10.109], [3.979, 10.378, 9.892], [7.405, 5.312, 7.881], [1.421, 8.427, 9.446], [3.285, 7.091, 8.102], [7.002, 2.208, 8.54], [9.685, 7.836, 5.685], [6.026, 8.904, 11.76], [8.872, 4.727, 13.328], [4.165, 9.608, 14.321], [5.659, 7.441, 12.384], [8.409, 6.14, 12.576], [8.167, 4.047, 16.17], [2.153, 2.111, 11.388], [0.542, 1.76, 11.588], [1.226, 5.931, 10.182], [4.376, 4.826, 8.46], [4.322, 6.545, 12.178], [3.209, 7.393, 12.99], [2.758, 2.644, 12.747], [1.092, 4.376, 9.78], [0.984, 4.418, 8.217], [2.928, 0.764, 10.791], [6.124, 10.177, 12.673], [9.368, 2.627, 7.71], [2.105, 8.216, 15.286], [7.318, 6.586, 5.555], [1.026, 5.926, 5.959], [5.529, 4.662, 6.1], [9.268, 0.746, 19.352], [3.793, 6.329, 22.724], [6.28, 1.083, 24.484], [3.793, 9.829, 22.726], [3.815, 3.476, 17.6], [6.322, 6.33, 22.527], [1.075, 6.325, 22.548], [4.699, 5.064, 12.786], [6.279, 4.581, 24.481], [3.48, 1.076, 24.544], [5.51, 3.076, 18.739], [8.72, 8.077, 24.547], [1.034, 4.576, 24.504], [6.28, 8.086, 24.477], [9.049, 2.822, 22.732], [1.791, 0.689, 16.982], [1.345, 9.37, 20.488], [3.202, 7.248, 17.035], [5.019, 7.888, 20.864], [5.116, 10.339, 18.73], [2.186, 4.876, 20.304], [6.322, 9.836, 22.523], [2.331, 6.327, 24.127], [4.386, 7.211, 15.434], [0.579, 6.194, 20.38], [5.619, 0.493, 14.454], [10.167, 1.074, 23.027], [6.611, 3.611, 20.332], [7.572, 9.828, 24.112], [2.221, 7.508, 20.027], [1.076, 9.828, 22.546], [2.67, 2.45, 18.924], [4.799, 7.415, 18.412], [2.331, 2.825, 24.127], [0.168, 9.848, 19.059], [10.164, 4.574, 23.03], [7.561, 7.477, 18.584], [7.572, 6.327, 24.114], [2.331, 9.827, 24.128], [9.049, 9.825, 22.73], [10.345, 8.003, 20.991], [2.883, 9.059, 17.798], [6.324, 2.826, 22.524], [1.17, 2.973, 20.348], [7.641, 2.062, 19.613], [10.229, 1.451, 14.998], [7.572, 2.824, 24.113], [3.48, 8.077, 24.543], [4.911, 4.579, 23.008], [6.471, 1.265, 17.951], [3.888, 6.253, 20.024], [1.077, 2.821, 22.545], [3.795, 2.828, 22.728], [6.105, 8.644, 19.348], [0.38, 1.981, 16.847], [9.877, 6.181, 18.762], [4.91, 8.081, 23.006], [4.912, 1.079, 23.007], [2.78, 0.188, 20.063], [1.036, 8.078, 24.504], [8.718, 4.574, 24.545], [9.134, 0.822, 17.27], [10.165, 8.077, 23.029], [4.951, 4.7, 20.867], [10.446, 2.477, 18.797], [0.0, 1.161, 20.962], [1.036, 1.078, 24.504], [8.722, 1.073, 24.546], [7.388, 2.738, 16.624], [9.05, 6.326, 22.735], [3.478, 4.578, 24.542], [7.55, 10.149, 19.075], [4.937, 2.222, 13.896], [1.378, 6.189, 16.653], [8.921, 9.401, 14.774], [9.82, 3.866, 16.26], [3.221, 0.364, 18.215], [8.56, 0.576, 15.32], [3.519, 5.413, 18.12], [4.444, 1.504, 17.037], [7.486, 1.296, 13.998], [7.921, 5.386, 17.071], [3.896, 3.801, 13.957], [7.649, 5.079, 19.703], [0.678, 9.642, 13.15], [6.685, 0.108, 16.181], [10.318, 8.423, 16.922], [4.405, 4.075, 15.708], [0.95, 4.839, 15.524], [10.286, 4.402, 20.93], [7.051, 7.368, 15.266], [6.288, 2.462, 11.48]]}, "structure_after_r2SCAN": {"cell_angstrom": [10.5, 10.5, 30.0], "elements": "Si Si Si O O Si O Si O O O O O Si O Si O Si O O O Si O O Si O O O O O Si Si Si O Si Si O Si O O O O Si O Si O O O O O Si Si O O O Si Si O O O Si O O Si O O O O O O O O Hf O O O Hf O O O O O O O O O O O Hf Hf O O O O Hf O Hf Hf Hf Hf Hf O O O O Hf O Hf O Hf Hf O O O O Hf O O Hf O Hf Hf Hf O O Hf Hf O Hf Hf O O O O Hf O O O O O O O O O O O O O Ta Ta O O O O Ta O Rb O Rb O Ta O Rb Rb", "tags": "10000010011110101010001000001111110011000001101000111111111011110110100012221221221222211111122111212121121212221121112221122111221221211122122111111111111111111111", "positions_angstrom": [[3.314, 7.878, 14.539], [4.351, 6.326, 9.036], [2.448, 8.462, 8.187], [2.838, 4.144, 6.347], [7.627, 9.33, 5.489], [5.653, 1.527, 7.937], [5.12, 0.829, 9.272], [7.677, 0.293, 6.184], [6.146, 0.677, 6.617], [7.883, 4.146, 14.501], [1.956, 2.875, 16.095], [3.874, 6.273, 10.571], [4.87, 9.169, 10.658], [7.079, 5.138, 6.29], [8.884, 1.497, 10.06], [1.261, 4.443, 6.597], [2.234, 3.268, 10.256], [0.442, 7.311, 6.538], [7.542, 8.411, 11.374], [1.574, 8.473, 6.804], [0.241, 3.421, 5.796], [9.214, 2.897, 6.112], [10.324, 4.882, 13.97], [8.537, 1.519, 5.453], [8.112, 7.9, 6.12], [5.745, 7.101, 8.878], [7.882, 7.853, 7.74], [10.353, 6.924, 7.989], [10.173, 3.793, 10.274], [8.929, 3.178, 12.308], [0.387, 7.151, 9.574], [9.741, 2.476, 11.073], [8.446, 7.055, 11.351], [9.885, 7.586, 10.782], [7.291, 6.694, 8.73], [4.309, 4.074, 7.026], [2.391, 4.76, 14.273], [8.217, 5.385, 18.502], [3.362, 9.729, 8.535], [4.557, 2.524, 7.338], [8.149, 4.062, 5.728], [8.451, 0.153, 7.602], [8.473, 1.536, 8.47], [7.917, 6.199, 10.093], [4.031, 10.323, 9.898], [7.405, 5.312, 7.881], [1.424, 8.389, 9.451], [3.285, 7.091, 8.102], [7.002, 2.208, 8.54], [9.685, 7.836, 5.685], [5.975, 8.683, 11.808], [8.917, 4.525, 13.304], [3.831, 9.401, 14.432], [5.632, 7.164, 12.279], [8.467, 5.946, 12.549], [8.196, 3.546, 16.04], [2.122, 2.019, 11.334], [0.544, 1.566, 11.409], [1.187, 5.879, 10.201], [4.376, 4.826, 8.46], [4.244, 6.35, 12.147], [3.161, 7.191, 13.004], [2.478, 2.592, 12.754], [1.098, 4.326, 9.781], [0.984, 4.418, 8.217], [3.001, 0.72, 10.802], [5.885, 9.763, 12.918], [9.368, 2.627, 7.71], [1.968, 7.779, 15.402], [7.318, 6.586, 5.555], [1.026, 5.926, 5.959], [5.529, 4.662, 6.1], [9.298, 0.041, 18.984], [3.805, 5.47, 22.413], [6.292, 0.223, 24.172], [3.805, 8.969, 22.415], [4.016, 2.981, 17.299], [6.335, 5.47, 22.216], [1.088, 5.466, 22.237], [4.615, 4.821, 12.618], [6.292, 3.721, 24.17], [3.493, 0.216, 24.233], [5.605, 2.466, 18.451], [8.732, 7.218, 24.236], [1.047, 3.716, 24.193], [6.292, 7.226, 24.166], [9.062, 1.963, 22.421], [1.892, 0.145, 16.677], [1.35, 8.572, 20.01], [3.072, 6.863, 17.102], [4.945, 7.088, 20.601], [4.993, 9.952, 18.684], [2.258, 4.052, 20.075], [6.334, 8.977, 22.212], [2.344, 5.467, 23.816], [4.282, 6.952, 15.462], [0.617, 5.345, 20.105], [5.331, 0.264, 14.574], [10.18, 0.214, 22.716], [6.678, 2.844, 20.138], [7.585, 8.968, 23.8], [2.223, 6.646, 19.551], [1.089, 8.968, 22.235], [2.828, 1.933, 18.539], [4.815, 7.088, 18.092], [2.344, 1.965, 23.816], [-0.01, 8.977, 18.742], [10.177, 3.714, 22.718], [7.505, 6.814, 18.647], [7.585, 5.467, 23.803], [2.344, 8.967, 23.817], [9.062, 8.966, 22.419], [10.476, 7.197, 20.684], [2.644, 8.628, 18.086], [6.337, 1.966, 22.213], [1.271, 2.078, 20.091], [7.707, 1.381, 19.3], [10.156, 1.036, 14.637], [7.585, 1.964, 23.802], [3.492, 7.217, 24.232], [4.923, 3.719, 22.697], [6.491, 0.645, 17.715], [3.88, 5.413, 19.868], [1.089, 1.961, 22.234], [3.808, 1.968, 22.417], [6.053, 8.067, 19.201], [0.427, 1.405, 16.473], [9.817, 5.474, 18.568], [4.922, 7.221, 22.694], [4.925, 0.219, 22.696], [2.328, -0.018, 19.873], [1.048, 7.218, 24.193], [8.731, 3.714, 24.234], [9.241, 0.176, 16.882], [10.178, 7.217, 22.718], [4.958, 3.837, 20.584], [10.607, 1.675, 18.474], [-0.144, 0.384, 20.652], [1.049, 0.219, 24.193], [8.735, 0.214, 24.235], [7.483, 2.166, 16.402], [9.062, 5.466, 22.424], [3.491, 3.718, 24.231], [7.486, 9.517, 18.66], [4.696, 1.902, 13.638], [1.361, 5.634, 16.778], [8.828, 9.035, 14.28], [9.855, 3.378, 16.129], [3.154, -0.019, 18.097], [8.468, 0.153, 14.989], [3.719, 4.858, 17.919], [4.531, 0.962, 16.615], [7.247, 1.049, 13.924], [7.807, 4.806, 17.0], [3.84, 3.58, 13.837], [7.672, 4.372, 19.629], [0.843, 9.445, 13.056], [6.699, -0.459, 15.967], [9.948, 7.711, 16.549], [4.612, 3.738, 15.509], [1.004, 4.418, 15.488], [10.355, 3.529, 20.615], [6.882, 6.989, 15.255], [6.396, 2.123, 11.578]]}, "run_times": ["melt and quench of 2 cells with the learned potential PET-MAD, 64 runs (164 atoms): 2,657 to 6,683 s each on 4 vCPUs (AMD EPYC, Intel Xeon).", "r²SCAN relaxation, 128 runs (164 atoms): 102 to 1,099 s each on 16 vCPUs (AMD EPYC, Intel Xeon).", "HSE06 single point, 4 runs (164 atoms): 450 to 1,037 s each on 16 vCPUs (AMD EPYC, Intel Xeon)."]}